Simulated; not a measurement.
{"formula": "HgCd7Te8", "space_group": "F-43m", "property": "vacancy", "of": {"defect": "Hg vacancy", "charge": 0}, "method": {"name": "r²SCAN+rVV10 supercell, relaxed in a fixed cell", "program": "dft", "known_error": "In 25 pure metals the vacancy's energy was 0.3 eV from the measured one on average and up to 1.1 eV off, and five vacancies other than O's in compounds with a gap were 0.2 to 1.1 eV too low; no alloy or metallic compound was checked, and of magnetic compounds only two oxides, whose O vacancies were 0.3 and 0.9 eV too high."}, "notes": ["It is in a supercell of 64 atoms that repeats every 13.0 Å.", "In the compound the chemical potential of Hg is at most its element's, and wherever it is lower, the vacancy costs less by as much.", "A hybrid might put the form with bonded anions lowest, since a functional without exact exchange favours holes that are spread out. HSE with 34.5% exact exchange and spin–orbit coupling puts the Te–Te pair of CdTe's Cd vacancy 0.52 eV under the tetrahedral form (Kavanagh et al., arXiv:2103.00984).", "This functional tends to spread holes that may really be localised, with a distortion and a deep level, and no starting structure was made to localise a single one.", "Only the neutral defect was calculated, though in a crystal with a gap a charged one may cost less.", "The values leave out spin–orbit coupling.", "The remaining notes are on the crystal's structure and ground state.", "Without spin–orbit coupling, a narrow gap in r²SCAN+rVV10 of a compound of Sb, Te, Hg or Tl can be too wide as well as too narrow.", "With spin–orbit coupling a gap in r²SCAN+rVV10 is usually too narrow, so it needn't be nearer the real one than the gap without."], "caution": "Some of these results are doubtful; see the notes after them.", "structure": {"cell": {"a": 13.037}, "sites": [["Hg", "4a", 0, 0, 0], ["Cd", "4b", 0.5, 0.5, 0.5], ["Cd", "24g", 0.0003, 0.25, 0.25], ["Te", "16e", 0.375, 0.375, 0.375], ["Te", "16e", 0.8747, 0.8747, 0.8747]], "relaxed_in": "r²SCAN+rVV10", "starting_structure": "an ordered model of a disordered alloy, made by putting other elements into a structure from the Materials Project or the Crystallography Open Database and relaxing it with the learned potential PET-OMat"}, "values": {"formation_energy_with_its_atom_put_in_its_element_eV": 1.91, "the_same_with_no_atom_moved_eV": 2.35, "element_as": "solid Hg (space group R-3m)", "change_of_net_moment_muB": 0.0}, "ground_state": {"method": "r²SCAN+rVV10", "program": "dft", "energy_above_hull_meV_per_atom": 2, "magnetic_order": "none"}, "notes_on_the_results": {"notes": ["Relaxing moves the nearest atoms: 4 Te by 0.30 Å inwards.", "The crystal's gap in r²SCAN+rVV10 is 0.86 eV, and the vacancy leaves 2.0 holes in the valence band or near it. Electrons or holes crowd the band of so small a cell, and an estimate of that, 0.15 eV, has been taken off the energy. Even so, the vacancy's energy can lie 0.5 eV from a lone one's.", "A learned potential (PET-OMat) gave DFT its first guess, and found no other low minimum by pushing the atoms around this vacancy. From the undistorted crystal, DFT reached the same energy. A further starting structure for DFT had a new bond between two of the vacancy's anions. That gave no clearly lower form. Also relaxed: the same site from a starting structure with bonded anions, 0.35 eV higher (its largest move is Te's 0.90 Å and its shortest new contact is Te–Te at 2.82 Å).", "The remaining notes are on the crystal's structure and ground state.", "The ground state's band edges weren't searched for again with spin–orbit coupling, so its gap with that may be too wide."]}, "run_times": {"this_property": ["The learned potential PET-OMat, relaxations of a supercell with a vacancy (63 atoms, 1 defect position): 25 s on 16 vCPUs (Intel Xeon).", "r²SCAN+rVV10 relaxation in a fixed cell, 4 runs (4 k-points): from 32 s (64 atoms, 4 steps) to 65 s (63 atoms, 7 steps) on 16 vCPUs (AMD EPYC), summing to 3.0 min.", "r²SCAN+rVV10 single point, 7 runs (63 atoms): from 43 s to 60 s (both of those: 4 k-points, spin-polarised) on 16 vCPUs (AMD EPYC), summing to 6.0 min.", "r²SCAN+rVV10 single point, 3 runs: from 14 s (16 atoms, 16 k-points) to 61 s (63 atoms, 4 k-points) on 4 vCPUs (AMD EPYC), summing to 1.8 min.", "Together these used 2.7 vCPU-hours.", "Its runs, timed or not, include those on the perfect crystal, but not any shared ones behind its element's energy."]}}